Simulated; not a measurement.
{"formula": "Ti6O11", "space_group": "P-1", "property": "a calculation that gave no result", "of": {"calculation": "the vibrations' shifts with pressure"}, "method": {"name": "the vibrations' shifts with pressure, for the crystal as relaxed in r²SCAN+U (U = 1.4 eV on Ti)", "program": "dft"}, "notes": ["The remaining notes are on the crystal's structure and ground state.", "r²SCAN+U can choose the wrong magnetic order, or give one to a crystal that really has none.", "A U can give moments to a compound with one d electron that really has none, as it does the metal SrVO₃, and VO₂, whose ions really pair."], "caution": "The crystal's structure or ground state is in some doubt; see the notes after the results.", "structure": {"cell": {"a": 5.601, "b": 7.152, "c": 9.72, "alpha": 89.73, "beta": 79.42, "gamma": 71.28}, "sites": [["Ti", "2i", 0.1783, 0.3033, 0.0685], ["Ti", "2i", 0.1863, 0.8009, 0.0638], ["Ti", "2i", 0.2269, 0.366, 0.4175], ["Ti", "2i", 0.2213, 0.8651, 0.4183], ["Ti", "2i", 0.3094, 0.4318, 0.7593], ["Ti", "2i", 0.3163, 0.9357, 0.7552], ["O", "2i", 0.0038, 0.6035, 0.1074], ["O", "2i", 0.052, 0.9269, 0.2433], ["O", "2i", 0.1022, 0.1465, 0.4729], ["O", "2i", 0.1218, 0.484, 0.6128], ["O", "2i", 0.1907, 0.6999, 0.856], ["O", "2i", 0.2156, 0.0331, 0.9645], ["O", "2i", 0.3486, 0.2356, 0.2197], ["O", "2i", 0.369, 0.5773, 0.3467], ["O", "2i", 0.4014, 0.8032, 0.5775], ["O", "2i", 0.4337, 0.1445, 0.7043], ["O", "2i", 0.4814, 0.328, 0.9302]], "relaxed_in": "r²SCAN+U (U = 1.4 eV on Ti)", "starting_structure": "a measured one from the Crystallography Open Database"}, "ground_state": {"method": "r²SCAN+U", "program": "dft", "energy_above_hull_meV_per_atom": 4, "magnetic_order": "antiferromagnetic", "kind_of_order_is_decided_in_this_method": false}, "notes_on_the_results": {"notes": ["It was stopped before it finished.", "The remaining notes are on the crystal's structure and ground state.", "The magnetic order is undecided, since the lowest states are too close to rank with confidence."]}, "run_times": {"this_calculation": ["r²SCAN+U relaxation in a fixed cell, 9 runs (68 atoms, 60 k-points, spin-polarised): from 2.5 min (6 steps) to 11 min (8 steps) on 16 vCPUs, summing to 57 min.", "r²SCAN+U finite-difference Γ-point phonons with their ground state (68 atoms, 60 k-points, spin-polarised): 16 h on 16 vCPUs (AMD EPYC).", "r²SCAN+U finite-difference Γ-point phonons with their ground state, unfinished (68 atoms, 60 k-points, spin-polarised): 20 h on 16 vCPUs (AMD EPYC).", "Together these used 593 vCPU-hours."]}}